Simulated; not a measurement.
{"material": "P6₃mc BeO(11-20) on Fm-3m Ag(100)", "what": "A dielectric film's permittivity, and the inverse capacitance of its ideal interface, calculated in r²SCAN+rVV10", "check_against_measurements": "The interface capacitance from this method failed its check against measurements, so it is only an ideal, abrupt interface's and shouldn't be taken for a real device's. On six measured capacitors it did worse than guessing, being about 60 m²/F too low for two of amorphous Al₂O₃, for which sapphire stood in, and from 7 too low to 9 too high for the others. The permittivities were far better than guessing, but also missed the bars that were set beforehand: the static one through a few crystals with soft modes, and the electronic one narrowly.", "cell": {"method": "Both lattices are from r²SCAN+rVV10 in VASP, and the electrode is strained to fit the film. This is the pair's smallest fit, whose faces needn't be those that would grow. The learned potential PET-MAD, with D3's dispersion, relaxed 32 placings and chose the endings and how the two lie. r²SCAN+rVV10 in our DFT code then relaxed the stack to 0.01 eV/Å, within any symmetry that it nearly had, and with the electrode's last 3 Å held where that potential left it. The DFT runs have no spin. It wasn't searched for unstable modes, and nothing tests whether the two would react.", "film": {"bulk_lattice_lengths_A": [2.689, 2.689, 4.366], "atoms": 128, "thickness_between_outer_atoms_A": 20.1, "plane_at_the_interface_before_relaxing": "4 Be and 4 O"}, "electrode": {"bulk_lattice_lengths_A": [4.083, 4.083, 4.083], "atoms": 25, "thickness_between_outer_atoms_A": 8.3, "plane_at_the_interface_before_relaxing": "5 Ag", "strain_in_the_plane": "+2.0% and −4.3%"}, "shortest_distance_across": "2.77 Å, from the electrode's Ag to the film's O"}, "definitions": "The permittivity is along the film's normal. For a film of thickness t, 1/C per area is t/(ε ε₀) plus this one interface's inverse capacitance, and a capacitor's other interface adds its own. t counts from where the film would begin if all its atoms had the density of its middle, and each Å by which that plane is moved into the film adds 11.29/ε m²/F. A negative value only means that the film acts thinner than t. The added oxide thickness is the same quantity in Å of SiO₂. The electrode's imperfect screening is included. A small part of that, the Fermi level's rise within its bands, was worked out from its levels outside the program. Here t counts from 1.88 Å above the electrode's highest atom. Our DFT code's own output counts t from the input's dielectric_boundary, midway between the two sides, and lacks that small part, so it prints another value.", "with_relaxed_ions": {"method": "r²SCAN+rVV10, on 4×4 k-points with 0.15 eV of Gaussian smearing. A charged sheet over the film draws in 3×10¹² electrons per cm², and the values come from a straight line through the potential's change in the film. The ions relax in its field, at 0 K, with the film free along its normal and in shear but clamped in its plane. In a first attempt the gate moved an atom by 1.39 Å, so the stack was relaxed more tightly beforehand. That moved atoms up to 0.98 Å from the structure below, and for these values t counts from 1.90 Å above the highest atom under the film.", "program": "Our DFT code (PAW, 500 eV)", "known_error": "The permittivity was a median of 4% from measurements at room temperature, on 39 crystals, but four of the five measured above 30 came out 18 to 110% too high. The inverse capacitance failed its check, and in trials on about 40 stacks a thicker film, a tighter relaxation or an electrode's finer k-mesh moved it by up to 0.8 m²/F, but for one that then fell into another structure.", "warnings": ["Some of these results are doubtful; see the notes after them."], "errors_from_the_lines_bend_and_any_leak_alone": {"permittivity": 0.008, "inverse_capacitance_m2_per_F": 0.02}, "static_permittivity": 6.7, "inverse_interface_capacitance_m2_per_F": 2.1, "added_oxide_thickness_A": 0.7, "notes_on_the_results": {"warnings": ["The structure below isn't a minimum, as a tighter relaxation moved atoms by up to 0.98 Å. The frozen values are from before that and the relaxed ones from after, so they differ by more than the ions' response."]}}, "with_frozen_ions": {"method": "r²SCAN+rVV10, on 4×4 k-points with 0.15 eV of Gaussian smearing. A charged sheet over the film draws in 3×10¹² electrons per cm², and the values come from a straight line through the potential's change in the film. The ions are frozen.", "program": "Our DFT code (PAW, 500 eV)", "known_error": "The permittivity was 5% too high on average, against 36 measured crystals. This inverse capacitance wasn't compared with measurements. A k-mesh twice as fine moved it by up to 0.3 m²/F on ten electrodes. VASP repeated it within 0.5 on five of the six stacks that had a value in both codes.", "warnings": ["Some of these results are doubtful; see the notes after them."], "errors_from_the_lines_bend_and_any_leak_alone": {"permittivity": 0.002, "inverse_capacitance_m2_per_F": 0.04}, "electronic_permittivity": 2.95, "inverse_interface_capacitance_m2_per_F": 3.6, "added_oxide_thickness_A": 1.2, "notes_on_the_results": {"warnings": ["The structure below isn't a minimum, as a tighter relaxation moved atoms by up to 0.98 Å. The frozen values are from before that and the relaxed ones from after, so they differ by more than the ions' response."]}}, "bulk_crystal": {"method": "The dielectric response of the film's bulk crystal in r²SCAN+rVV10, along the film's normal, at 0 K and in a fixed cell", "program": "our DFT code", "known_error": "Against measurements, the electronic value was 5% too high on average (41 crystals). The static one was a median of 5% off (43), but up to 60% too high where a mode is soft, and over three times too high in rutile.", "pressure_at_this_lattice_GPa": -0.4, "static_permittivity": 6.71, "electronic_permittivity": 2.95}, "structure": {"about": "As relaxed above. The first 128 atoms are the film's.", "cell_in_the_plane_A": [[4.366, 4.657], [-4.366, 4.657]], "symbols": "Be Be O O Be Be O O Be Be O O Be Be O O Be Be O O Be Be O O Be Be O O Be Be O O Be Be O O Be Be O O Be Be O O Be Be O O Be Be O O Be Be O O Be Be O O Be Be O O Be Be O O Be Be O O Be Be O O Be Be O O Be Be O O Be Be O O Be Be O O Be Be O O Be Be O O Be Be O O Be Be O O Be Be O O Be Be O O Be Be O O Be Be O O Be Be O O Ag Ag Ag Ag Ag Ag Ag Ag Ag Ag Ag Ag Ag Ag Ag Ag Ag Ag Ag Ag Ag Ag Ag Ag Ag", "positions_A": "-0.05 5.25 36.82; 2.13 4.03 36.82; -1.56 5.39 37.00; 0.63 3.89 37.00; 0.06 7.73 35.74; -2.12 6.21 35.74; 2.78 3.09 35.70; 0.59 1.53 35.70; 0.06 5.41 34.32; 2.24 3.86 34.32; -1.59 5.42 34.34; 0.59 3.86 34.34; 0.06 7.74 33.00; -2.12 6.19 33.00; 2.78 3.09 32.99; 0.59 1.53 32.99; 0.06 5.41 31.65; 2.24 3.86 31.65; -1.59 5.41 31.65; 0.59 3.86 31.65; 0.06 7.74 30.31; -2.12 6.19 30.31; 2.78 3.09 30.31; 0.59 1.53 30.31; 0.06 5.41 28.96; 2.24 3.86 28.96; -1.59 5.41 28.96; 0.59 3.86 28.96; 0.06 7.74 27.62; -2.12 6.19 27.62; 2.78 3.09 27.62; 0.59 1.53 27.62; 0.06 5.41 26.28; 2.24 3.86 26.28; -1.59 5.41 26.28; 0.59 3.86 26.28; 0.06 7.74 24.93; -2.12 6.19 24.93; 2.78 3.09 24.93; 0.59 1.53 24.93; 0.06 5.41 23.59; 2.24 3.86 23.59; -1.59 5.41 23.59; 0.59 3.86 23.59; 0.06 7.74 22.25; -2.12 6.19 22.25; 2.78 3.09 22.25; 0.59 1.53 22.25; 0.06 5.41 20.90; 2.24 3.86 20.90; -1.59 5.41 20.90; 0.59 3.86 20.90; 0.06 7.74 19.57; -2.12 6.19 19.57; 2.78 3.09 19.56; 0.59 1.53 19.56; 0.06 5.40 18.17; 2.25 3.88 18.17; -1.58 5.41 18.20; 0.60 3.86 18.20; -0.04 7.60 17.04; -2.21 6.34 17.05; 2.81 3.07 16.92; 0.64 1.57 16.92; -0.05 0.59 36.82; -2.24 4.03 36.82; 2.81 5.39 37.00; 0.63 8.54 37.00; 0.06 3.07 35.74; 2.25 6.21 35.74; -1.59 3.09 35.70; 0.59 6.19 35.70; 0.06 0.76 34.32; -2.13 3.86 34.32; 2.77 5.42 34.34; 0.59 8.51 34.34; 0.06 3.09 33.00; 2.24 6.19 33.00; -1.59 3.09 32.99; 0.59 6.19 32.99; 0.06 0.76 31.65; -2.12 3.86 31.65; 2.78 5.41 31.65; 0.59 8.52 31.65; 0.06 3.09 30.31; 2.24 6.19 30.31; -1.59 3.09 30.31; 0.59 6.19 30.31; 0.06 0.76 28.96; -2.12 3.86 28.96; 2.78 5.41 28.96; 0.59 8.52 28.96; 0.06 3.09 27.62; 2.24 6.19 27.62; -1.59 3.09 27.62; 0.59 6.19 27.62; 0.06 0.76 26.28; -2.12 3.86 26.28; 2.78 5.41 26.28; 0.59 8.52 26.28; 0.06 3.09 24.93; 2.24 6.19 24.93; -1.59 3.09 24.93; 0.59 6.19 24.93; 0.06 0.76 23.59; -2.12 3.86 23.59; 2.78 5.41 23.59; 0.59 8.52 23.59; 0.06 3.08 22.25; 2.24 6.19 22.25; -1.59 3.09 22.25; 0.59 6.19 22.25; 0.06 0.76 20.90; -2.12 3.86 20.90; 2.78 5.41 20.90; 0.60 8.52 20.90; 0.06 3.08 19.57; 2.24 6.19 19.57; -1.59 3.09 19.56; 0.59 6.19 19.56; 0.06 0.74 18.17; -2.12 3.87 18.17; 2.78 5.41 18.20; 0.60 8.52 18.19; -0.03 2.94 17.05; 2.14 6.32 17.04; -1.55 3.05 16.91; 0.62 6.21 16.91; -2.90 6.11 6.00; -2.03 4.25 8.05; -2.91 6.11 10.13; -2.01 4.27 12.22; -2.92 6.08 14.26; -0.28 5.18 6.00; 0.59 3.32 8.05; -0.28 5.18 10.13; 0.60 3.33 12.25; -0.28 5.20 14.32; 0.59 7.98 6.00; 1.46 6.11 8.05; 0.59 7.97 10.15; 1.46 6.10 12.23; 0.59 7.99 14.21; -1.16 2.39 6.00; -0.28 0.52 8.05; -1.16 2.39 10.14; -0.30 0.53 12.22; -1.17 2.40 14.25; 2.34 4.25 6.00; -1.16 7.04 8.05; 2.33 4.24 10.13; -1.17 7.03 12.23; 2.34 4.24 14.32"}, "run_times": ["structure search with the learned potential PET-MAD and D3 (153 atoms): 341 s on 16 vCPUs (AMD EPYC).", "r²SCAN+rVV10 relaxation of the stack in our DFT code (153 atoms): 180 s on 32 vCPUs (AMD EPYC).", "r²SCAN+rVV10 gating of the stack with frozen ions in our DFT code (153 atoms): 473 s on 16 vCPUs (AMD EPYC).", "r²SCAN+rVV10 gating of the stack with relaxed ions in our DFT code, 2 runs (153 atoms): 1,599 to 1,791 s each on 32 vCPUs (AMD EPYC).", "r²SCAN+rVV10 dielectric response of the bulk crystal in our DFT code (4 atoms): 13 s on 16 vCPUs (AMD EPYC)."]}